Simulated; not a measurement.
{"material": "amorphous Y₀.₇Hf₀.₃O₁.₄₁N₀.₁₆ on 4H-SiC", "family": "amorphous insulators on GaN and silicon carbide", "design": {"channel": "4H-SiC", "host": "Y", "guest": "Hf", "share": 0.3, "nitrogen": 0.1}, "what": "one periodic stack of partly crystallised Y₀.₇Hf₀.₃O₁.₄₁N₀.₁₆ and 4H-SiC(0001), with two interfaces", "formula": "Hf11Y25C120H24N7O61Si120", "method": "Quenched from the melt with the learned potential PET-MAD, and partly relaxed in r²SCAN with the channel's inner planes held. The barriers use this stack's line-up, HSE06 edges for the channel, and dielectric-dependent PBE0 edges for the vibrating glass. The channel is two mirrored halves, whose backs are capped with hydrogen and face each other across a gap.", "check_against_measurements": {"summary": "Barriers for holes were compared with 18 photoemission values from three groups, mostly of simple oxides on GaN. A change of insulator within one group's values was 0.63 eV off, against 1.03 eV for predicting no change, but among the metal oxides alone it was hardly better than predicting no change. Barriers for electrons failed the same check (1.6 eV off, no better than no change), and oxynitrides, the interface's own dipole and the other properties are unchecked.", "properties": {"barrier for holes": {"bar": "missed, with an error in a change of 0.63 eV, where 0.5 was allowed and predicting no change gives 1.03", "least_change_taken_as_resolved": "0.65 eV"}}, "failed": {"barrier for electrons": "an error in a change of 1.63 eV, against a bar of 0.50 and 1.60 for predicting no change"}}, "known_limit": "Against 12 measured cases on GaN and SiC, ten of this method's conduction edges were within about 0.8 eV, as often high as low. MgO's was about 3 eV too low, and that of an oxide of Al and Ti 1.5 eV too high. So a change in the barrier for electrons between insulators was no better than predicting none.", "caveats": ["By our own rule, a cell is partly crystallised if its cations' strongest Bragg peak is over half a perfect crystal's. Glassy ones have 0.15 to 0.4 of it, and some lie between.", "The hybrid's gaps of these glasses can miss those of real films by about 2 eV either way. Silica's is 9.9 eV against a measured 8.9 (Afanas'ev and Stesmans, 2000), and MgO's barriers on GaN are 2.3 eV for holes and 0.1 for electrons, against a measured 1.2 and 2.8 (Supardan and colleagues, 2019)."], "quench_ps": 13.8, "partly_crystallised": true, "strongest_bragg_peak_of_the_cations": 0.633, "barriers_ev": {"electrons": -0.248, "holes": 2.137}, "r2scan_gap_at_one_k_point_ev": 2.164, "largest_force_left_ev_angstrom": 0.117, "structure_from_learned_potential": {"lattice_angstrom": [[9.228, 5.328, 0.0], [-9.228, 5.328, 0.0], [0.0, 0.0, 44.927]], "sites_fractional": [["Si", 0.9971, 0.4961, 0.6115], ["Si", 0.168, 0.8314, 0.6109], ["Si", 0.0053, 0.0021, 0.6097], ["Si", 0.1712, 0.3327, 0.6107], ["Si", 0.3285, 0.6608, 0.6093], ["Si", 0.3372, 0.1726, 0.6105], ["Si", 0.5008, 0.5028, 0.61], ["Si", 0.6575, 0.8313, 0.6107], ["Si", 0.5038, 0.0077, 0.6102], ["Si", 0.6665, 0.3423, 0.6096], ["Si", 0.8333, 0.6734, 0.6114], ["Si", 0.8376, 0.163, 0.6112], ["C", 0.1631, 0.6635, 0.5965], ["C", 0.334, 0.0022, 0.5972], ["C", 0.1694, 0.1675, 0.5958], ["C", 0.3339, 0.4995, 0.5954], ["C", 0.4949, 0.8348, 0.5964], ["C", 0.4997, 0.336, 0.5953], ["C", 0.6663, 0.6695, 0.5964], ["C", 0.8325, 0.9959, 0.5968], ["C", 0.672, 0.1724, 0.597], ["C", 0.8357, 0.5059, 0.5969], ["C", 0.0031, 0.8345, 0.5965], ["C", 0.0017, 0.3321, 0.5972], ["Si", 0.1655, 0.6659, 0.5542], ["Si", 0.3332, 0.0003, 0.5544], ["Si", 0.1673, 0.167, 0.5539], ["Si", 0.3333, 0.4997, 0.5538], ["Si", 0.4991, 0.8336, 0.5541], ["Si", 0.4996, 0.3336, 0.5537], ["Si", 0.6668, 0.6673, 0.5543], ["Si", 0.8331, 0.9991, 0.5544], ["Si", 0.6679, 0.1678, 0.5544], ["Si", 0.834, 0.5014, 0.5544], ["Si", 0.0005, 0.8333, 0.5543], ["Si", 0.0002, 0.3332, 0.5546], ["C", 0.1667, 0.5, 0.54], ["C", 0.3333, 0.8333, 0.54], ["C", 0.1667, 1.0, 0.54], ["C", 0.3333, 0.3333, 0.54], ["C", 0.5, 0.6667, 0.54], ["C", 0.5, 0.1667, 0.54], ["C", 0.6667, 0.5, 0.54], ["C", 0.8333, 0.8333, 0.54], ["C", 0.6667, 1.0, 0.54], ["C", 0.8333, 0.3333, 0.54], ["C", 0.0, 0.6667, 0.54], ["C", 0.0, 0.1667, 0.54], ["Si", 0.1667, 0.5, 0.4979], ["Si", 0.3333, 0.8333, 0.4979], ["Si", 0.1667, 1.0, 0.4979], ["Si", 0.3333, 0.3333, 0.4979], ["Si", 0.5, 0.6667, 0.4979], ["Si", 0.5, 0.1667, 0.4979], ["Si", 0.6667, 0.5, 0.4979], ["Si", 0.8333, 0.8333, 0.4979], ["Si", 0.6667, 1.0, 0.4979], ["Si", 0.8333, 0.3333, 0.4979], ["Si", 0.0, 0.6667, 0.4979], ["Si", 0.0, 0.1667, 0.4979], ["C", 0.1667, 0.6667, 0.4838], ["C", 0.3333, 0.0, 0.4838], ["C", 0.1667, 0.1667, 0.4838], ["C", 0.3333, 0.5, 0.4838], ["C", 0.5, 0.8333, 0.4838], ["C", 0.5, 0.3333, 0.4838], ["C", 0.6667, 0.6667, 0.4838], ["C", 0.8333, 0.0, 0.4838], ["C", 0.6667, 0.1667, 0.4838], ["C", 0.8333, 0.5, 0.4838], ["C", 0.0, 0.8333, 0.4838], ["C", 0.0, 0.3333, 0.4838], ["Si", 0.1667, 0.6667, 0.4418], ["Si", 0.3333, 0.0, 0.4418], ["Si", 0.1667, 0.1667, 0.4418], ["Si", 0.3333, 0.5, 0.4418], ["Si", 0.5, 0.8333, 0.4418], ["Si", 0.5, 0.3333, 0.4418], ["Si", 0.6667, 0.6667, 0.4418], ["Si", 0.8333, 0.0, 0.4418], ["Si", 0.6667, 0.1667, 0.4418], ["Si", 0.8333, 0.5, 0.4418], ["Si", 0.0, 0.8333, 0.4418], ["Si", 0.0, 0.3333, 0.4418], ["C", 1.0, 0.5, 0.428], ["C", 0.1667, 0.8333, 0.428], ["C", 0.0, 0.0, 0.428], ["C", 0.1667, 0.3333, 0.428], ["C", 0.3333, 0.6667, 0.428], ["C", 0.3333, 0.1667, 0.428], ["C", 0.5, 0.5, 0.428], ["C", 0.6667, 0.8333, 0.428], ["C", 0.5, 1.0, 0.428], ["C", 0.6667, 0.3333, 0.428], ["C", 0.8333, 0.6667, 0.428], ["C", 0.8333, 0.1667, 0.428], ["Si", 1.0, 0.5, 0.3858], ["Si", 0.1667, 0.8333, 0.3858], ["Si", 0.0, 0.0, 0.3858], ["Si", 0.1667, 0.3333, 0.3858], ["Si", 0.3333, 0.6667, 0.3858], ["Si", 0.3333, 0.1667, 0.3858], ["Si", 0.5, 0.5, 0.3858], ["Si", 0.6667, 0.8333, 0.3858], ["Si", 0.5, 1.0, 0.3858], ["Si", 0.6667, 0.3333, 0.3858], ["Si", 0.8333, 0.6667, 0.3858], ["Si", 0.8333, 0.1667, 0.3858], ["C", 0.1667, 0.6667, 0.3718], ["C", 0.3333, 0.0, 0.3718], ["C", 0.1667, 0.1667, 0.3718], ["C", 0.3333, 0.5, 0.3718], ["C", 0.5, 0.8333, 0.3718], ["C", 0.5, 0.3333, 0.3718], ["C", 0.6667, 0.6667, 0.3718], ["C", 0.8333, 0.0, 0.3718], ["C", 0.6667, 0.1667, 0.3718], ["C", 0.8333, 0.5, 0.3718], ["C", 0.0, 0.8333, 0.3718], ["C", 0.0, 0.3333, 0.3718], ["H", 0.1667, 0.6667, 0.3479], ["H", 0.3333, 0.0, 0.3479], ["H", 0.1667, 0.1667, 0.3479], ["H", 0.3333, 0.5, 0.3479], ["H", 0.5, 0.8333, 0.3479], ["H", 0.5, 0.3333, 0.3479], ["H", 0.6667, 0.6667, 0.3479], ["H", 0.8333, 0.0, 0.3479], ["H", 0.6667, 0.1667, 0.3479], ["H", 0.8333, 0.5, 0.3479], ["H", 0.0, 0.8333, 0.3479], ["H", 0.0, 0.3333, 0.3479], ["Si", 0.9976, 0.5023, 0.9973], ["Si", 0.1733, 0.8329, 0.0005], ["Si", 0.9994, 0.0057, 0.0014], ["Si", 0.1684, 0.3362, 0.9981], ["Si", 0.3413, 0.6712, 0.9999], ["Si", 0.3281, 0.1633, 0.9981], ["Si", 0.5012, 0.503, 0.001], ["Si", 0.6682, 0.8369, 0.0006], ["Si", 0.5021, 0.0043, 0.9984], ["Si", 0.6664, 0.3374, 0.9991], ["Si", 0.8381, 0.6783, 0.0002], ["Si", 0.8303, 0.1691, 0.9984], ["C", 0.1683, 0.6642, 0.0131], ["C", 0.3354, 0.0025, 0.0135], ["C", 0.1676, 0.1704, 0.0138], ["C", 0.3343, 0.5021, 0.0139], ["C", 0.5028, 0.8386, 0.014], ["C", 0.4972, 0.3324, 0.0127], ["C", 0.6679, 0.6701, 0.0144], ["C", 0.8322, 0.0039, 0.0142], ["C", 0.667, 0.1714, 0.0134], ["C", 0.8337, 0.5053, 0.0128], ["C", 0.0067, 0.8397, 0.0141], ["C", 0.9995, 0.3358, 0.0117], ["Si", 0.1667, 0.6656, 0.0556], ["Si", 0.3339, 0.0008, 0.0557], ["Si", 0.1672, 0.1676, 0.0558], ["Si", 0.3331, 0.5002, 0.0559], ["Si", 0.5004, 0.8345, 0.0559], ["Si", 0.4992, 0.3325, 0.0555], ["Si", 0.6668, 0.6672, 0.0563], ["Si", 0.8329, 0.001, 0.0561], ["Si", 0.6668, 0.1675, 0.0555], ["Si", 0.8335, 0.5006, 0.0554], ["Si", 0.0015, 0.8345, 0.0561], ["Si", 0.9998, 0.3339, 0.0549], ["C", 0.1667, 0.5, 0.0699], ["C", 0.3333, 0.8333, 0.0699], ["C", 0.1667, 1.0, 0.0699], ["C", 0.3333, 0.3333, 0.0699], ["C", 0.5, 0.6667, 0.0699], ["C", 0.5, 0.1667, 0.0699], ["C", 0.6667, 0.5, 0.0699], ["C", 0.8333, 0.8333, 0.0699], ["C", 0.6667, 1.0, 0.0699], ["C", 0.8333, 0.3333, 0.0699], ["C", 0.0, 0.6667, 0.0699], ["C", 0.0, 0.1667, 0.0699], ["Si", 0.1667, 0.5, 0.1121], ["Si", 0.3333, 0.8333, 0.1121], ["Si", 0.1667, 1.0, 0.1121], ["Si", 0.3333, 0.3333, 0.1121], ["Si", 0.5, 0.6667, 0.1121], ["Si", 0.5, 0.1667, 0.1121], ["Si", 0.6667, 0.5, 0.1121], ["Si", 0.8333, 0.8333, 0.1121], ["Si", 0.6667, 1.0, 0.1121], ["Si", 0.8333, 0.3333, 0.1121], ["Si", 0.0, 0.6667, 0.1121], ["Si", 0.0, 0.1667, 0.1121], ["C", 0.1667, 0.6667, 0.1261], ["C", 0.3333, 0.0, 0.1261], ["C", 0.1667, 0.1667, 0.1261], ["C", 0.3333, 0.5, 0.1261], ["C", 0.5, 0.8333, 0.1261], ["C", 0.5, 0.3333, 0.1261], ["C", 0.6667, 0.6667, 0.1261], ["C", 0.8333, 0.0, 0.1261], ["C", 0.6667, 0.1667, 0.1261], ["C", 0.8333, 0.5, 0.1261], ["C", 0.0, 0.8333, 0.1261], ["C", 0.0, 0.3333, 0.1261], ["Si", 0.1667, 0.6667, 0.1681], ["Si", 0.3333, 0.0, 0.1681], ["Si", 0.1667, 0.1667, 0.1681], ["Si", 0.3333, 0.5, 0.1681], ["Si", 0.5, 0.8333, 0.1681], ["Si", 0.5, 0.3333, 0.1681], ["Si", 0.6667, 0.6667, 0.1681], ["Si", 0.8333, 0.0, 0.1681], ["Si", 0.6667, 0.1667, 0.1681], ["Si", 0.8333, 0.5, 0.1681], ["Si", 0.0, 0.8333, 0.1681], ["Si", 0.0, 0.3333, 0.1681], ["C", 1.0, 0.5, 0.182], ["C", 0.1667, 0.8333, 0.182], ["C", 0.0, 0.0, 0.182], ["C", 0.1667, 0.3333, 0.182], ["C", 0.3333, 0.6667, 0.182], ["C", 0.3333, 0.1667, 0.182], ["C", 0.5, 0.5, 0.182], ["C", 0.6667, 0.8333, 0.182], ["C", 0.5, 1.0, 0.182], ["C", 0.6667, 0.3333, 0.182], ["C", 0.8333, 0.6667, 0.182], ["C", 0.8333, 0.1667, 0.182], ["Si", 1.0, 0.5, 0.2242], ["Si", 0.1667, 0.8333, 0.2242], ["Si", 0.0, 0.0, 0.2242], ["Si", 0.1667, 0.3333, 0.2242], ["Si", 0.3333, 0.6667, 0.2242], ["Si", 0.3333, 0.1667, 0.2242], ["Si", 0.5, 0.5, 0.2242], ["Si", 0.6667, 0.8333, 0.2242], ["Si", 0.5, 1.0, 0.2242], ["Si", 0.6667, 0.3333, 0.2242], ["Si", 0.8333, 0.6667, 0.2242], ["Si", 0.8333, 0.1667, 0.2242], ["C", 0.1667, 0.6667, 0.2382], ["C", 0.3333, 0.0, 0.2382], ["C", 0.1667, 0.1667, 0.2382], ["C", 0.3333, 0.5, 0.2382], ["C", 0.5, 0.8333, 0.2382], ["C", 0.5, 0.3333, 0.2382], ["C", 0.6667, 0.6667, 0.2382], ["C", 0.8333, 0.0, 0.2382], ["C", 0.6667, 0.1667, 0.2382], ["C", 0.8333, 0.5, 0.2382], ["C", 0.0, 0.8333, 0.2382], ["C", 0.0, 0.3333, 0.2382], ["H", 0.1667, 0.6667, 0.262], ["H", 0.3333, 0.0, 0.262], ["H", 0.1667, 0.1667, 0.262], ["H", 0.3333, 0.5, 0.262], ["H", 0.5, 0.8333, 0.262], ["H", 0.5, 0.3333, 0.262], ["H", 0.6667, 0.6667, 0.262], ["H", 0.8333, 0.0, 0.262], ["H", 0.6667, 0.1667, 0.262], ["H", 0.8333, 0.5, 0.262], ["H", 0.0, 0.8333, 0.262], ["H", 0.0, 0.3333, 0.262], ["N", 0.7764, 0.6442, 0.85], ["Y", 0.1698, 0.4669, 0.679], ["O", 0.8618, 0.4829, 0.7171], ["O", 0.897, 0.8916, 0.7984], ["Y", 0.4016, 0.828, 0.6739], ["O", 0.7441, 0.392, 0.8931], ["O", 0.7597, 0.1223, 0.7715], ["O", 0.6351, 0.8288, 0.6471], ["N", 0.6531, 0.1435, 0.7167], ["O", 0.1414, 0.176, 0.8191], ["N", 0.2946, 0.1818, 0.7102], ["N", 0.6721, 0.6289, 0.7549], ["O", 0.5858, 0.8114, 0.7759], ["O", 0.0012, 0.716, 0.9134], ["Y", 0.0504, 0.5601, 0.7948], ["O", 0.7976, 0.1442, 0.8983], ["O", 0.0785, 0.084, 0.7598], ["O", 0.3369, 0.2182, 0.8874], ["Y", 0.0194, 0.7241, 0.8655], ["N", 0.3586, 0.4722, 0.7074], ["O", 0.9762, 0.8368, 0.7014], ["Hf", 0.4255, 0.8119, 0.7998], ["O", 0.501, 0.5015, 0.6459], ["O", 0.0172, 0.0057, 0.6464], ["Hf", 0.628, 0.9672, 0.7404], ["O", 0.0967, 0.7811, 0.7689], ["Y", 0.1337, 0.9808, 0.7975], ["O", 0.8492, 0.707, 0.9644], ["O", 0.9752, 0.5341, 0.8395], ["O", 0.6679, 0.3441, 0.962], ["O", 0.7894, 0.1594, 0.8341], ["Y", 0.8899, 0.8456, 0.7456], ["O", 0.5308, 0.2731, 0.765], ["Y", 0.1848, 0.6547, 0.9335], ["Hf", 0.2073, 0.2733, 0.735], ["N", 0.2935, 0.651, 0.765], ["O", 0.7859, 0.9398, 0.7202], ["Y", 0.1855, 0.0051, 0.6772], ["O", 0.507, 0.0123, 0.9624], ["Hf", 0.4589, 0.1372, 0.7289], ["O", 0.59, 0.5384, 0.9097], ["O", 0.5531, 0.2764, 0.8407], ["O", 0.6696, 0.8332, 0.9637], ["Y", 0.6424, 0.1709, 0.931], ["Y", 0.6779, 0.7021, 0.8131], ["O", 0.348, 0.4099, 0.7665], ["Y", 0.7059, 0.2178, 0.6697], ["Y", 0.2611, 0.4154, 0.8088], ["O", 0.3295, 0.9478, 0.7052], ["Hf", 0.4547, 0.61, 0.7435], ["O", 0.1849, 0.3313, 0.6466], ["O", 0.051, 0.2987, 0.7148], ["O", 0.5037, 0.5095, 0.9641], ["O", 0.9909, 0.4862, 0.6487], ["Y", 0.6244, 0.1968, 0.7998], ["O", 0.477, 0.7885, 0.7173], ["O", 0.1737, 0.6638, 0.7013], ["Hf", 0.3989, 0.0956, 0.8605], ["O", 0.8166, 0.4205, 0.7765], ["Y", 0.3284, 0.6025, 0.8674], ["O", 0.3097, 0.1515, 0.961], ["O", 0.62, 0.8367, 0.9044], ["Y", 0.923, 0.1219, 0.7997], ["Y", 0.6312, 0.9785, 0.8664], ["O", 0.3355, 0.545, 0.9143], ["O", 0.1816, 0.3377, 0.9621], ["O", 0.4606, 0.4985, 0.8405], ["O", 0.1808, 0.9637, 0.8474], ["O", 0.5764, 0.3561, 0.7067], ["Hf", 0.5285, 0.6759, 0.9342], ["O", 0.3647, 0.6818, 0.9632], ["O", 0.9902, 0.5112, 0.9604], ["O", 0.515, 0.0244, 0.6472], ["O", 0.495, 0.0474, 0.8911], ["O", 0.8382, 0.6943, 0.6479], ["Y", 0.0946, 0.9276, 0.9379], ["O", 0.8374, 0.1477, 0.6478], ["Y", 0.3424, 0.3394, 0.9336], ["Y", 0.8886, 0.3112, 0.741], ["O", 0.8147, 0.1605, 0.9617], ["O", 0.2145, 0.7025, 0.8852], ["O", 0.3145, 0.6449, 0.6456], ["O", 0.2643, 0.6302, 0.8217], ["O", 0.9894, 0.0094, 0.965], ["Y", 0.8241, 0.8928, 0.6728], ["O", 0.0068, 0.0123, 0.9032], ["O", 0.3432, 0.1841, 0.6475], ["O", 0.6609, 0.3563, 0.6456], ["N", 0.4348, 0.9685, 0.7632], ["Y", 0.9656, 0.638, 0.6796], ["O", 0.0461, 0.3511, 0.7842], ["O", 0.1864, 0.8249, 0.964], ["O", 0.1277, 0.3662, 0.8627], ["Hf", 0.6934, 0.4569, 0.7449], ["Y", 0.1289, 0.1605, 0.8683], ["Y", 0.8319, 0.0069, 0.9313], ["O", 0.5527, 0.7967, 0.835], ["Hf", 0.2564, 0.7861, 0.7402], ["O", 0.4616, 0.9938, 0.828], ["Y", 0.7967, 0.5398, 0.9329], ["Hf", 0.429, 0.3629, 0.6797], ["O", 0.1735, 0.8263, 0.648], ["Y", 0.8994, 0.3391, 0.8665], ["Hf", 0.6134, 0.4711, 0.8669]]}, "structure_after_r2scan": {"lattice_angstrom": [[9.228, 5.328, 0.0], [-9.228, 5.328, 0.0], [0.0, 0.0, 44.927]], "sites_fractional": [["Si", 0.9978, 0.4958, 0.6107], ["Si", 0.1667, 0.8293, 0.6106], ["Si", 0.0023, 0.0003, 0.6099], ["Si", 0.1713, 0.3308, 0.6106], ["Si", 0.3277, 0.6583, 0.6093], ["Si", 0.3355, 0.1693, 0.6103], ["Si", 0.5005, 0.5006, 0.6102], ["Si", 0.6575, 0.8303, 0.6104], ["Si", 0.5016, 0.0042, 0.61], ["Si", 0.6669, 0.3405, 0.6097], ["Si", 0.8322, 0.6709, 0.611], ["Si", 0.8366, 0.1643, 0.6112], ["C", 0.1636, 0.6629, 0.5962], ["C", 0.3328, 0.0001, 0.597], ["C", 0.1677, 0.1652, 0.596], ["C", 0.334, 0.4978, 0.5955], ["C", 0.4941, 0.8325, 0.5964], ["C", 0.4992, 0.334, 0.5956], ["C", 0.6655, 0.6678, 0.5964], ["C", 0.8316, 0.9964, 0.5969], ["C", 0.67, 0.1702, 0.597], ["C", 0.8352, 0.5041, 0.5967], ["C", 0.0018, 0.8335, 0.5966], ["C", 0.0021, 0.3315, 0.5971], ["Si", 0.1657, 0.6658, 0.5541], ["Si", 0.333, 1.0, 0.5543], ["Si", 0.167, 0.1665, 0.554], ["Si", 0.3334, 0.4994, 0.5539], ["Si", 0.4987, 0.833, 0.5541], ["Si", 0.4995, 0.3333, 0.5539], ["Si", 0.6665, 0.6668, 0.5543], ["Si", 0.833, 0.9991, 0.5544], ["Si", 0.6675, 0.1674, 0.5544], ["Si", 0.8339, 0.5011, 0.5543], ["Si", 0.0003, 0.8331, 0.5543], ["Si", 0.0005, 0.3329, 0.5545], ["C", 0.1667, 0.5, 0.54], ["C", 0.3333, 0.8333, 0.54], ["C", 0.1667, 1.0, 0.54], ["C", 0.3333, 0.3333, 0.54], ["C", 0.5, 0.6667, 0.54], ["C", 0.5, 0.1667, 0.54], ["C", 0.6667, 0.5, 0.54], ["C", 0.8333, 0.8333, 0.54], ["C", 0.6667, 1.0, 0.54], ["C", 0.8333, 0.3333, 0.54], ["C", 0.0, 0.6667, 0.54], ["C", 0.0, 0.1667, 0.54], ["Si", 0.1667, 0.5, 0.4979], ["Si", 0.3333, 0.8333, 0.4979], ["Si", 0.1667, 1.0, 0.4979], ["Si", 0.3333, 0.3333, 0.4979], ["Si", 0.5, 0.6667, 0.4979], ["Si", 0.5, 0.1667, 0.4979], ["Si", 0.6667, 0.5, 0.4979], ["Si", 0.8333, 0.8333, 0.4979], ["Si", 0.6667, 1.0, 0.4979], ["Si", 0.8333, 0.3333, 0.4979], ["Si", 0.0, 0.6667, 0.4979], ["Si", 0.0, 0.1667, 0.4979], ["C", 0.1667, 0.6667, 0.4838], ["C", 0.3333, 0.0, 0.4838], ["C", 0.1667, 0.1667, 0.4838], ["C", 0.3333, 0.5, 0.4838], ["C", 0.5, 0.8333, 0.4838], ["C", 0.5, 0.3333, 0.4838], ["C", 0.6667, 0.6667, 0.4838], ["C", 0.8333, 0.0, 0.4838], ["C", 0.6667, 0.1667, 0.4838], ["C", 0.8333, 0.5, 0.4838], ["C", 0.0, 0.8333, 0.4838], ["C", 0.0, 0.3333, 0.4838], ["Si", 0.1667, 0.6667, 0.4418], ["Si", 0.3333, 0.0, 0.4418], ["Si", 0.1667, 0.1667, 0.4418], ["Si", 0.3333, 0.5, 0.4418], ["Si", 0.5, 0.8333, 0.4418], ["Si", 0.5, 0.3333, 0.4418], ["Si", 0.6667, 0.6667, 0.4418], ["Si", 0.8333, 0.0, 0.4418], ["Si", 0.6667, 0.1667, 0.4418], ["Si", 0.8333, 0.5, 0.4418], ["Si", 0.0, 0.8333, 0.4418], ["Si", 0.0, 0.3333, 0.4418], ["C", 1.0, 0.5, 0.428], ["C", 0.1667, 0.8333, 0.428], ["C", 0.0, 0.0, 0.428], ["C", 0.1667, 0.3333, 0.428], ["C", 0.3333, 0.6667, 0.428], ["C", 0.3333, 0.1667, 0.428], ["C", 0.5, 0.5, 0.428], ["C", 0.6667, 0.8333, 0.428], ["C", 0.5, 1.0, 0.428], ["C", 0.6667, 0.3333, 0.428], ["C", 0.8333, 0.6667, 0.428], ["C", 0.8333, 0.1667, 0.428], ["Si", 1.0, 0.5, 0.3858], ["Si", 0.1667, 0.8333, 0.3858], ["Si", 0.0, 0.0, 0.3858], ["Si", 0.1667, 0.3333, 0.3858], ["Si", 0.3333, 0.6667, 0.3858], ["Si", 0.3333, 0.1667, 0.3858], ["Si", 0.5, 0.5, 0.3858], ["Si", 0.6667, 0.8333, 0.3858], ["Si", 0.5, 1.0, 0.3858], ["Si", 0.6667, 0.3333, 0.3858], ["Si", 0.8333, 0.6667, 0.3858], ["Si", 0.8333, 0.1667, 0.3858], ["C", 0.1667, 0.6667, 0.3718], ["C", 0.3333, 0.0, 0.3718], ["C", 0.1667, 0.1667, 0.3718], ["C", 0.3333, 0.5, 0.3718], ["C", 0.5, 0.8333, 0.3718], ["C", 0.5, 0.3333, 0.3718], ["C", 0.6667, 0.6667, 0.3718], ["C", 0.8333, 0.0, 0.3718], ["C", 0.6667, 0.1667, 0.3718], ["C", 0.8333, 0.5, 0.3718], ["C", 0.0, 0.8333, 0.3718], ["C", 0.0, 0.3333, 0.3718], ["H", 0.1667, 0.6667, 0.3479], ["H", 0.3333, 0.0, 0.3479], ["H", 0.1667, 0.1667, 0.3479], ["H", 0.3333, 0.5, 0.3479], ["H", 0.5, 0.8333, 0.3479], ["H", 0.5, 0.3333, 0.3479], ["H", 0.6667, 0.6667, 0.3479], ["H", 0.8333, 0.0, 0.3479], ["H", 0.6667, 0.1667, 0.3479], ["H", 0.8333, 0.5, 0.3479], ["H", 0.0, 0.8333, 0.3479], ["H", 0.0, 0.3333, 0.3479], ["Si", 0.9965, 0.4989, 0.9977], ["Si", 0.1725, 0.8302, 0.0006], ["Si", 0.9985, 0.0033, 0.0016], ["Si", 0.1677, 0.3335, 0.9983], ["Si", 0.3403, 0.6687, 0.0002], ["Si", 0.3274, 0.1607, 0.9986], ["Si", 0.5004, 0.5004, 0.0012], ["Si", 0.6668, 0.8336, 0.001], ["Si", 0.5006, 0.0011, 0.9988], ["Si", 0.665, 0.3342, 0.9993], ["Si", 0.8371, 0.6757, 0.0002], ["Si", 0.8295, 0.1662, 0.9986], ["C", 0.1675, 0.6619, 0.0132], ["C", 0.3344, 0.9997, 0.0136], ["C", 0.1667, 0.168, 0.0139], ["C", 0.3337, 0.4999, 0.014], ["C", 0.5019, 0.836, 0.0141], ["C", 0.4967, 0.3303, 0.0128], ["C", 0.6673, 0.6675, 0.0145], ["C", 0.8314, 0.0012, 0.0142], ["C", 0.6663, 0.1688, 0.0134], ["C", 0.8327, 0.5029, 0.0127], ["C", 0.0059, 0.8373, 0.014], ["C", 0.9989, 0.3332, 0.0118], ["Si", 0.1666, 0.6651, 0.0557], ["Si", 0.3336, 0.0003, 0.0557], ["Si", 0.167, 0.1671, 0.0558], ["Si", 0.3329, 0.4997, 0.0559], ["Si", 0.5003, 0.834, 0.056], ["Si", 0.4989, 0.332, 0.0556], ["Si", 0.6666, 0.6667, 0.0563], ["Si", 0.8326, 0.0005, 0.0561], ["Si", 0.6666, 0.167, 0.0556], ["Si", 0.8332, 0.5003, 0.0554], ["Si", 0.0015, 0.8342, 0.0561], ["Si", 0.9997, 0.3333, 0.055], ["C", 0.1667, 0.5, 0.0699], ["C", 0.3333, 0.8333, 0.0699], ["C", 0.1667, 1.0, 0.0699], ["C", 0.3333, 0.3333, 0.0699], ["C", 0.5, 0.6667, 0.0699], ["C", 0.5, 0.1667, 0.0699], ["C", 0.6667, 0.5, 0.0699], ["C", 0.8333, 0.8333, 0.0699], ["C", 0.6667, 1.0, 0.0699], ["C", 0.8333, 0.3333, 0.0699], ["C", 0.0, 0.6667, 0.0699], ["C", 0.0, 0.1667, 0.0699], ["Si", 0.1667, 0.5, 0.1121], ["Si", 0.3333, 0.8333, 0.1121], ["Si", 0.1667, 1.0, 0.1121], ["Si", 0.3333, 0.3333, 0.1121], ["Si", 0.5, 0.6667, 0.1121], ["Si", 0.5, 0.1667, 0.1121], ["Si", 0.6667, 0.5, 0.1121], ["Si", 0.8333, 0.8333, 0.1121], ["Si", 0.6667, 1.0, 0.1121], ["Si", 0.8333, 0.3333, 0.1121], ["Si", 0.0, 0.6667, 0.1121], ["Si", 0.0, 0.1667, 0.1121], ["C", 0.1667, 0.6667, 0.1261], ["C", 0.3333, 0.0, 0.1261], ["C", 0.1667, 0.1667, 0.1261], ["C", 0.3333, 0.5, 0.1261], ["C", 0.5, 0.8333, 0.1261], ["C", 0.5, 0.3333, 0.1261], ["C", 0.6667, 0.6667, 0.1261], ["C", 0.8333, 0.0, 0.1261], ["C", 0.6667, 0.1667, 0.1261], ["C", 0.8333, 0.5, 0.1261], ["C", 0.0, 0.8333, 0.1261], ["C", 0.0, 0.3333, 0.1261], ["Si", 0.1667, 0.6667, 0.1681], ["Si", 0.3333, 0.0, 0.1681], ["Si", 0.1667, 0.1667, 0.1681], ["Si", 0.3333, 0.5, 0.1681], ["Si", 0.5, 0.8333, 0.1681], ["Si", 0.5, 0.3333, 0.1681], ["Si", 0.6667, 0.6667, 0.1681], ["Si", 0.8333, 0.0, 0.1681], ["Si", 0.6667, 0.1667, 0.1681], ["Si", 0.8333, 0.5, 0.1681], ["Si", 0.0, 0.8333, 0.1681], ["Si", 0.0, 0.3333, 0.1681], ["C", 1.0, 0.5, 0.182], ["C", 0.1667, 0.8333, 0.182], ["C", 0.0, 0.0, 0.182], ["C", 0.1667, 0.3333, 0.182], ["C", 0.3333, 0.6667, 0.182], ["C", 0.3333, 0.1667, 0.182], ["C", 0.5, 0.5, 0.182], ["C", 0.6667, 0.8333, 0.182], ["C", 0.5, 1.0, 0.182], ["C", 0.6667, 0.3333, 0.182], ["C", 0.8333, 0.6667, 0.182], ["C", 0.8333, 0.1667, 0.182], ["Si", 1.0, 0.5, 0.2242], ["Si", 0.1667, 0.8333, 0.2242], ["Si", 0.0, 0.0, 0.2242], ["Si", 0.1667, 0.3333, 0.2242], ["Si", 0.3333, 0.6667, 0.2242], ["Si", 0.3333, 0.1667, 0.2242], ["Si", 0.5, 0.5, 0.2242], ["Si", 0.6667, 0.8333, 0.2242], ["Si", 0.5, 1.0, 0.2242], ["Si", 0.6667, 0.3333, 0.2242], ["Si", 0.8333, 0.6667, 0.2242], ["Si", 0.8333, 0.1667, 0.2242], ["C", 0.1667, 0.6667, 0.2382], ["C", 0.3333, 0.0, 0.2382], ["C", 0.1667, 0.1667, 0.2382], ["C", 0.3333, 0.5, 0.2382], ["C", 0.5, 0.8333, 0.2382], ["C", 0.5, 0.3333, 0.2382], ["C", 0.6667, 0.6667, 0.2382], ["C", 0.8333, 0.0, 0.2382], ["C", 0.6667, 0.1667, 0.2382], ["C", 0.8333, 0.5, 0.2382], ["C", 0.0, 0.8333, 0.2382], ["C", 0.0, 0.3333, 0.2382], ["H", 0.1667, 0.6667, 0.262], ["H", 0.3333, 0.0, 0.262], ["H", 0.1667, 0.1667, 0.262], ["H", 0.3333, 0.5, 0.262], ["H", 0.5, 0.8333, 0.262], ["H", 0.5, 0.3333, 0.262], ["H", 0.6667, 0.6667, 0.262], ["H", 0.8333, 0.0, 0.262], ["H", 0.6667, 0.1667, 0.262], ["H", 0.8333, 0.5, 0.262], ["H", 0.0, 0.8333, 0.262], ["H", 0.0, 0.3333, 0.262], ["N", 0.7732, 0.6349, 0.8504], ["Y", 0.1573, 0.4556, 0.6782], ["O", 0.8524, 0.4671, 0.7161], ["O", 0.8875, 0.8786, 0.799], ["Y", 0.3891, 0.8192, 0.6739], ["O", 0.7456, 0.3881, 0.8931], ["O", 0.7506, 0.1074, 0.772], ["O", 0.6363, 0.827, 0.6468], ["N", 0.6411, 0.1297, 0.7179], ["O", 0.134, 0.1632, 0.8196], ["N", 0.2823, 0.1709, 0.7104], ["N", 0.6632, 0.6168, 0.7527], ["O", 0.5732, 0.7949, 0.7763], ["O", 0.9995, 0.709, 0.9134], ["Y", 0.0412, 0.5458, 0.7944], ["O", 0.7947, 0.138, 0.8989], ["O", 0.0698, 0.0749, 0.7608], ["O", 0.3344, 0.2089, 0.8878], ["Y", 0.0148, 0.712, 0.8659], ["N", 0.3472, 0.4614, 0.7074], ["O", 0.9702, 0.8249, 0.7018], ["Hf", 0.4171, 0.8004, 0.8003], ["O", 0.5006, 0.4965, 0.6464], ["O", 0.0082, 0.0001, 0.6469], ["Hf", 0.6188, 0.9528, 0.7409], ["O", 0.0862, 0.7699, 0.769], ["Y", 0.1248, 0.9684, 0.7981], ["O", 0.8491, 0.7037, 0.9642], ["O", 0.9708, 0.5215, 0.8393], ["O", 0.6646, 0.3381, 0.9621], ["O", 0.7898, 0.1503, 0.8351], ["Y", 0.8847, 0.8343, 0.7459], ["O", 0.5229, 0.2635, 0.7652], ["Y", 0.1809, 0.6454, 0.9339], ["Hf", 0.1973, 0.2643, 0.7351], ["N", 0.2814, 0.6401, 0.7652], ["O", 0.7771, 0.9269, 0.7208], ["Y", 0.1766, 0.9965, 0.6766], ["O", 0.5038, 0.0055, 0.9627], ["Hf", 0.4469, 0.1248, 0.7295], ["O", 0.5876, 0.5299, 0.9099], ["O", 0.55, 0.2667, 0.841], ["O", 0.6668, 0.8275, 0.964], ["Y", 0.6381, 0.1628, 0.9319], ["Y", 0.6685, 0.6894, 0.8141], ["O", 0.3383, 0.4005, 0.7668], ["Y", 0.6918, 0.2058, 0.6702], ["Y", 0.2528, 0.4014, 0.8099], ["O", 0.3188, 0.9385, 0.7055], ["Hf", 0.4435, 0.597, 0.7434], ["O", 0.1881, 0.3273, 0.6467], ["O", 0.041, 0.2869, 0.7146], ["O", 0.5032, 0.5051, 0.9642], ["O", 0.9947, 0.4882, 0.6479], ["Y", 0.6185, 0.1876, 0.7996], ["O", 0.465, 0.7777, 0.7175], ["O", 0.1649, 0.6541, 0.7011], ["Hf", 0.3957, 0.0868, 0.8608], ["O", 0.8078, 0.4072, 0.7757], ["Y", 0.327, 0.5922, 0.8677], ["O", 0.3097, 0.1479, 0.9615], ["O", 0.619, 0.8305, 0.9048], ["Y", 0.9161, 0.1098, 0.7998], ["Y", 0.6282, 0.9714, 0.867], ["O", 0.3333, 0.5385, 0.9145], ["O", 0.181, 0.3348, 0.9621], ["O", 0.459, 0.4887, 0.8404], ["O", 0.1764, 0.954, 0.8479], ["O", 0.5644, 0.3401, 0.7059], ["Hf", 0.5252, 0.6701, 0.9348], ["O", 0.3618, 0.6764, 0.9634], ["O", 0.9881, 0.5056, 0.9607], ["O", 0.5077, 0.0157, 0.6472], ["O", 0.4923, 0.0408, 0.8915], ["O", 0.8354, 0.6893, 0.6477], ["Y", 0.0903, 0.9196, 0.9385], ["O", 0.8364, 0.1569, 0.6477], ["Y", 0.3416, 0.3331, 0.9342], ["Y", 0.8769, 0.2957, 0.7406], ["O", 0.8126, 0.1555, 0.9619], ["O", 0.206, 0.686, 0.8852], ["O", 0.3109, 0.6384, 0.6457], ["O", 0.258, 0.6169, 0.8219], ["O", 0.9882, 0.0056, 0.9651], ["Y", 0.8163, 0.8757, 0.6732], ["O", 0.0034, 0.0055, 0.9037], ["O", 0.3394, 0.1758, 0.6475], ["O", 0.6661, 0.3555, 0.6458], ["N", 0.4244, 0.9575, 0.7639], ["Y", 0.9574, 0.6267, 0.6789], ["O", 0.0388, 0.3384, 0.7843], ["O", 0.1841, 0.8187, 0.964], ["O", 0.129, 0.3567, 0.8625], ["Hf", 0.6835, 0.4436, 0.7437], ["Y", 0.1255, 0.1481, 0.8687], ["Y", 0.8289, 0.0006, 0.932], ["O", 0.545, 0.7861, 0.8358], ["Hf", 0.2463, 0.7746, 0.7403], ["O", 0.4581, 0.9845, 0.8284], ["Y", 0.7954, 0.5336, 0.9336], ["Hf", 0.4177, 0.3537, 0.6789], ["O", 0.1715, 0.8219, 0.6478], ["Y", 0.901, 0.3312, 0.8673], ["Hf", 0.6122, 0.4615, 0.8676]]}, "definitions": "The barrier for holes is the channel's valence edge less the insulator's, and that for electrons is the insulator's conduction edge less the channel's. By our own rule, the glass's valence edge passes over one filled level for every 20 anions, which in oxides usually puts it 0.2 to 0.7 eV under the highest, and with nitrogen can put it further. Its conduction edge passes over up to as many empty levels that are spread over fewer than ten atoms.", "run_times": ["r²SCAN and HSE06 on the channel's crystal (8 atoms): 8 s on 16 vCPUs (Intel Xeon).", "melt, quench and vibrations of the glass with PET-MAD, 6 runs (103 atoms): 1,022 to 2,383 s each on 4 vCPUs (AMD EPYC, Intel Xeon).", "r²SCAN relaxation of the glass in the DFT code, 6 runs (103 atoms): 270 to 509 s each on 16 vCPUs (AMD EPYC, Intel Xeon).", "levels of the glass in the DFT code, once with HSE06 and twice with dielectric-dependent PBE0, 6 runs (103 atoms): 287 to 366 s each on 16 vCPUs (AMD EPYC).", "melt and quench of the insulator on the channel with PET-MAD, 10 runs (272 atoms): 714 to 2,335 s each on 16 vCPUs (AMD EPYC, Intel Xeon).", "r²SCAN relaxation of the stack in the DFT code, 10 runs (368 atoms): 187 to 953 s each on 16 vCPUs (AMD EPYC, Intel Xeon)."]}